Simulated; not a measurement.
{"formula": "CsMnSeBr6", "space_group": "P1", "property": "band gap", "method": {"name": "HSE06, without phonons or spin–orbit coupling", "program": "dft", "known_error": "In our tests on 44 magnetic insulators of 3d metals, HSE06 missed the measured gap, mostly an edge of absorption, by 0.7 eV on average, and was usually too wide."}, "notes": ["Whether the gap is direct is judged in the zone of the magnetic cell, which is twice as large as the crystal's primitive cell and folds its bands.", "The remaining notes are on the crystal's structure and ground state.", "r²SCAN+U+rVV10 can choose the wrong magnetic order, or give one to a crystal that really has none."], "caution": "The crystal's structure or ground state is in some doubt; see the notes after the results.", "structure": {"cell": {"a": 6.711, "b": 7.085, "c": 7.274, "alpha": 96.72, "beta": 93.71, "gamma": 117.26}, "sites": [["Cs", "1a", 0, 0, 0], ["Mn", "1a", 0.7354, 0.4746, 0.2853], ["Se", "1a", 0.3687, 0.5934, 0.6056], ["Br", "1a", 0.1207, 0.5592, 1.2134], ["Br", "1a", 0.4008, 0.2172, 0.4182], ["Br", "1a", 0.5604, 0.4387, 0.9582], ["Br", "1a", 0.4482, -0.0707, -0.2132], ["Br", "1a", 0.7921, -0.1771, 0.4781], ["Br", "1a", 0.9924, 0.4004, 0.6782]], "relaxed_in": "r²SCAN+U+rVV10 (U = 1.7 eV on Mn)", "starting_structure": "a calculated one from the Alexandria database"}, "values": {"band_gap_eV": 1.16, "gap_type": "direct", "least_direct_gap_eV": 1.16, "sizes_of_the_largest_moments_within_atomic_spheres_μB": {"Mn": 4.37, "Se": 0.35, "Br": 0.12}}, "ground_state": {"method": "r²SCAN+U+rVV10", "program": "dft", "energy_above_hull_meV_per_atom": 111, "band_gap_eV": 0.6, "magnetic_order": "antiferromagnetic"}, "notes_on_the_results": {"notes": ["The remaining notes are on the crystal's structure and ground state.", "The crystal's relaxation moved far from the starting structure."]}, "run_times": {"this_property": ["HSE06 single point with band energies (18 atoms, 12 k-points, bands at 7 k-points, spin-polarised): 80 s on 32 vCPUs (Intel Xeon)."]}}